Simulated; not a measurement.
{"material": "Fm-3m Pt(100) on Fm-3m TbTe(100)", "family": "joints between two conductors", "design": {"substrate": "TbTe", "film": "Pt", "fit": 1}, "method": "One abrupt interface between two stoichiometric slabs in vacuum, at 0 K, with the film strained to the substrate. Each crystal was relaxed beforehand in r²SCAN+rVV10 in VASP. The learned potential PET-MAD ranked its faces and endings, and with D3 chose the arrangement, and but for a ferromagnet set the film's thinning and inner displacements and each slab's far face, which DFT holds as they are. r²SCAN+rVV10 in our DFT code (PAW, 480 eV, dipole correction) relaxed up to 6 Å on each side of the interface, and the same atoms of each slab alone, for up to three pairs of endings. The values are those of the pair with the highest work of separation less what its two cuts cost in the potential.", "check_against_measurements": {"summary": "The works were compared with published values for 30 pairs. The 6 pairs of solid elements, whose values rest on estimated surface energies, were 0.27 J/m² off (root mean square), but the 24 of a metal on a carbide, nitride or boride, mostly measured as liquid drops and then raised by 28% (the median by which the solid metals' calculated surface energies exceed their liquids' measured surface tensions), were 1.3 J/m² too high on average, and their differences hardly beat predicting none (1.15 against 1.26 J/m²). The work functions of 41 faces, nearly all of elements, were 0.31 eV off, and 0.11 eV too low on average. Works between other compounds, and the distance, are unchecked. About a fifth of the library was added after this comparison: most of its magnets, ordered alloys and semimetals, every crystal of over 24 atoms, and those with Pr, Nd or a noble gas.", "properties": {"work of separation": {"bar": "missed, with an error in a change of 1.18 J/m², against a bar of 0.45 and 1.44 for predicting no change", "least_change_taken_as_resolved": "1.45 J/m²"}, "contact potential": {"bar": "missed, with an error in a change of 0.41 eV, against a bar of 0.30 and 0.82 for predicting no change", "least_change_taken_as_resolved": "0.45 eV"}}}, "known_limit": "Where our DFT code holds a lanthanide's 4f shell in the core, it uses pslibrary's PAW files with an added f projector. That projector was set by agreement with VASP, so a repeat in VASP isn't wholly independent.", "warnings": ["The 4f electrons of Tb are held in the core, as for a trivalent atom.", "Nothing tests whether the two crystals would react, or whether this interface could be grown. Other faces, endings or oxygen contents can give very different values."], "substrate": {"formula": "TbTe", "space_group": "Fm-3m", "lattice_lengths_A": [6.145, 6.145, 6.145], "face": "(100)", "cells_in_the_ending": 1, "outer_planes_before_relaxing": "TbTe, TbTe at 3.1 Å", "bare_work_function_eV": 3.31}, "film": {"formula": "Pt", "space_group": "Fm-3m", "lattice_lengths_A": [3.935, 3.935, 3.935], "face": "(100)", "cells_in_the_ending": 1, "outer_planes_before_relaxing": "Pt, Pt at 2.0 Å", "bare_work_function_eV": 5.83}, "fit": "5 cells of Pt(100) on 2 of TbTe(100), with [031] along [001], in 37.8 Å² and 46 atoms; the film is strained by −1.2% and −1.2% in the plane and +2.0% along its normal", "values": {"work_of_separation_J_per_m2": 3.31, "shortest_distance_across_A": 2.65, "contact_potential_eV": 2.52}, "standard_errors": {}, "definitions": {"work_of_separation_J_per_m2": "The energy to part the interface into two relaxed slabs, with the film still strained.", "shortest_distance_across_A": "The shortest distance between an atom of the substrate and one of the film.", "contact_potential_eV": "The film's work function less the substrate's, on the bare faces that join."}, "search": ["the learned potential PET-MAD, with D3's dispersion, relaxed 32 placings, and has a work of separation of 3.03 J/m² for this one", "TbTe ends, before relaxing and in one cell of its face, in TbTe, TbTe at 3.1 Å", "the potential has no spin, and was given Y in place of Tb"], "other_endings": [], "bonding": "shortest distance across 2.65 Å (Pt–Tb, the film's atom first); contacts within 1.17 times their covalent radii and 0.7 Å of both atoms' shortest: Pt–Tb 21.2 per nm² at 2.65–3.26 Å, Pt–Te 5.3 per nm² at 2.72 Å", "structure": {"cell_A": [[4.345, 4.345, 0.0], [-4.345, 4.345, 0.0], [0.0, 0.0, 35.84]], "symbols": "Tb Te Tb Te Tb Te Tb Te Tb Te Tb Te Tb Te Tb Te Pt Pt Pt Pt Pt Pt Pt Pt Pt Pt Pt Pt Pt Pt Pt Pt Pt Pt Pt Pt Pt Pt Pt Pt Pt Pt Pt Pt Pt Pt", "substrate_atoms": 16, "positions_from_the_learned_potential_A": [[-2.16, 6.48, 7.45], [0.02, 8.65, 6.82], [0.02, 8.65, 9.93], [-2.15, 6.48, 10.39], [-2.05, 6.51, 13.4], [-4.28, 4.36, 13.29], [-4.06, 4.07, 16.87], [2.0, 2.35, 16.37], [2.19, 6.48, 7.45], [0.02, 4.3, 6.82], [0.02, 4.3, 9.93], [2.19, 6.48, 10.39], [2.15, 6.49, 13.4], [0.03, 4.29, 13.29], [-0.21, 4.58, 16.87], [-1.92, 1.95, 16.37], [0.49, 7.79, 29.02], [-0.38, 0.83, 27.07], [0.49, 7.79, 25.07], [-0.4, 0.83, 23.07], [0.45, 7.75, 21.03], [-0.38, 0.85, 19.18], [-1.25, 2.57, 29.02], [-2.12, 4.31, 27.07], [-1.25, 2.57, 25.07], [-2.13, 4.31, 23.08], [-1.29, 2.61, 21.1], [-2.13, 4.31, 19.02], [-0.38, 5.18, 29.02], [-1.25, 6.92, 27.07], [-0.38, 5.18, 25.07], [-1.26, 6.9, 23.07], [-0.36, 5.22, 21.03], [-1.27, 6.91, 18.86], [2.22, 4.31, 29.02], [1.35, 6.05, 27.07], [2.22, 4.31, 25.07], [1.35, 6.07, 23.07], [2.22, 4.31, 21.06], [1.37, 6.06, 18.87], [1.35, 1.7, 29.02], [0.49, 3.44, 27.07], [1.35, 1.7, 25.07], [0.49, 3.45, 23.07], [1.38, 1.67, 21.1], [0.48, 3.42, 19.18]], "relaxed_positions_A": [[-2.16, 6.48, 7.45], [0.02, 8.65, 6.82], [0.02, 8.65, 9.93], [-2.15, 6.48, 10.39], [-2.12, 6.49, 13.4], [-4.3, 4.32, 13.29], [-4.06, 4.09, 16.91], [2.02, 2.36, 16.36], [2.19, 6.48, 7.45], [0.02, 4.3, 6.82], [0.02, 4.3, 9.93], [2.19, 6.48, 10.39], [2.17, 6.47, 13.4], [0.01, 4.3, 13.29], [-0.21, 4.54, 16.91], [-1.95, 1.92, 16.36], [0.48, 7.79, 29.01], [-0.39, 0.83, 27.06], [0.48, 7.79, 25.06], [-0.4, 0.83, 23.07], [0.46, 7.75, 21.05], [-0.37, 0.86, 19.21], [-1.26, 2.57, 29.01], [-2.13, 4.31, 27.06], [-1.26, 2.57, 25.06], [-2.13, 4.31, 23.09], [-1.3, 2.6, 21.12], [-2.13, 4.31, 19.03], [-0.39, 5.18, 29.01], [-1.26, 6.92, 27.06], [-0.39, 5.18, 25.06], [-1.26, 6.91, 23.08], [-0.38, 5.22, 21.05], [-1.28, 6.91, 18.86], [2.22, 4.31, 29.01], [1.35, 6.05, 27.06], [2.22, 4.31, 25.06], [1.35, 6.06, 23.08], [2.21, 4.31, 21.09], [1.36, 6.06, 18.87], [1.35, 1.7, 29.01], [0.48, 3.44, 27.06], [1.35, 1.7, 25.06], [0.48, 3.45, 23.07], [1.39, 1.68, 21.12], [0.46, 3.42, 19.21]], "largest_force_eV_per_A": 0.021}, "run_times": ["structure search with the learned potential PET-MAD and D3 (46 atoms): 72 s on 16 vCPUs (AMD EPYC).", "r²SCAN+rVV10 relaxation of a slab in our DFT code, 3 runs (16 to 46 atoms): 24 to 114 s each on 16 vCPUs (AMD EPYC, Intel Xeon).", "r²SCAN+rVV10 single point of a slab in our DFT code, 3 runs (16 to 46 atoms): 24 to 87 s each on 16 vCPUs (AMD EPYC, Intel Xeon)."]}